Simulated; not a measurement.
{"formula": "C3H4N4O", "space_group": "P2_1/c", "property": "Bader charges", "method": {"name": "r²SCAN+rVV10, with Bader's analysis of the density", "program": "our DFT code", "known_error": "In our tests on over 100 crystals, our DFT code's and VASP's mean charges of an element differed by 0.01 e in the median, and by about 0.3 e at most, in perchlorates, where our DFT code's match a calculation with all the electrons."}, "notes": ["Sites are numbered by element in the order of the structure's list, and are given only where an element's atoms differ by 0.05 e or more.", "A Bader charge is not an oxidation state: in a salt it's usually smaller, and in an alloy it also counts how the atoms share the space.", "Our own script averages the atoms' charges, and gives any maximum of the density on a bond between two like atoms of a non-metal or metalloid to those atoms.", "The remaining notes are on the crystal's structure and ground state.", "In a crystal of molecules, the gap in r²SCAN+rVV10 was typically 35 to 45% narrower than by G₀W₀ in our tests."], "values": {"mean_charges_e": {"C": 1.24, "H": 0.43, "O": -1.26, "N": -1.04}, "charges_of_unlike_sites_e": {"C1": 1.58, "C2": 1.05, "C3": 1.1, "H1": 0.51, "H2": 0.16, "H3": 0.49, "H4": 0.55, "N1": -1.34, "N2": -0.71, "N3": -1.27, "N4": -0.86}, "mean_basin_volumes_Å3": {"C": 6.3, "H": 3.2, "O": 16.7, "N": 13.9}}, "structure": {"cell": {"a": 3.484, "b": 17.248, "c": 7.472, "beta": 112.02}, "sites": [["C", "4e", 0.1119, 0.0813, 0.3106], ["C", "4e", 0.1715, 0.6292, 0.348], ["C", "4e", 0.3746, 0.1623, 0.8872], ["H", "4e", 0.181, 0.0157, 0.8328], ["H", "4e", 0.135, 0.1641, 0.7451], ["H", "4e", 0.2444, 0.5328, 0.8825], ["H", "4e", 0.4641, 0.2166, 0.4561], ["O", "4e", 0.3882, 0.1118, 0.4526], ["N", "4e", 0.0502, 0.0055, 0.2869], ["N", "4e", 0.1677, 0.706, 0.3401], ["N", "4e", 0.4506, 0.5996, 0.5141], ["N", "4e", 0.46, 0.7259, 0.51]], "relaxed_in": "r²SCAN+rVV10", "starting_structure": "a measured one from the Crystallography Open Database"}, "ground_state": {"method": "r²SCAN+rVV10", "program": "our DFT code", "energy_above_hull_meV_per_atom": 134, "magnetic_order": "none"}, "notes_on_the_results": {"notes": ["The remaining notes are on the crystal's structure and ground state.", "Its volume ends 9% smaller than in the measured structure from which it began. The calculation leaves out thermal and zero-point expansion."]}, "run_times": {"this_property": ["Our DFT code, r²SCAN+rVV10 single point with Bader charges (48 atoms, 120 k-points): 22 s on 16 vCPUs (Intel Xeon)."]}}